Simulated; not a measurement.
{"formula": "Rb3KTl4Cl8", "space_group": "R-3m", "property": "refractive index and optical absorption", "method": {"name": "r²SCAN+rVV10 by independent particles, moved to HSE06's gap, without excitons, local fields, phonons or spin–orbit coupling", "program": "dft", "known_error": "In our tests on 54 crystals with direct gaps over 1.2 eV, it missed the refractive index measured below the gap by 3% on average, while Abbe numbers were about a quarter too high, and absorption near the edge was often only half the measured."}, "notes": ["If p, d or f levels of Tl form a band edge, spin–orbit coupling mixes them, which can brighten a weak or forbidden transition, though not one that parity forbids, and can shrink the spread between polarisations.", "The onsets share the error of HSE06's gap. In our tests on ten halides of Tl or Pb, HSE06 without spin–orbit coupling missed the measured gap by 0.3 eV on average, either way.", "In our tests on five halides of Tl or Pb, HSE06's gap with the coupling was 0.4 to 1.0 eV narrower than the measured one.", "Coordinates of k are in the reciprocal axes of the conventional cell.", "The remaining notes are on the crystal's structure and ground state.", "Without spin–orbit coupling, the gap in r²SCAN+rVV10 of a halide of Tl or Pb is typically about 10% too narrow.", "With spin–orbit coupling a gap in r²SCAN+rVV10 is usually too narrow, so it needn't be nearer the real one than the gap without."], "caution": "Some of these results are doubtful; see the notes after them.", "values": {"refractive_index_at_long_wavelengths": 1.79, "electronic_permittivity": 3.22, "refractive_index_at_589_nm": 1.84, "birefringence_at_long_wavelengths": 0.0, "birefringence_at_589_nm": 0.0, "abbe_number": 27, "onset_of_direct_absorption_at_1_per_μm_eV": 4.73, "onset_above_band_gap_eV": 0.19, "onset_of_direct_absorption_at_10_per_μm_eV": 5.24, "direct_absorption_at_589_nm_per_μm": 0, "efficiency_of_an_ideal_solar_cell_0.5_μm_thick_by_direct_absorption_percent": 0.0}, "structure": {"cell": {"a": 9.075, "c": 22.265}, "sites": [["Rb", "9d", 0.5, 0, 0.5], ["K", "3b", 0, 0, 0.5], ["Tl", "3a", 0, 0, 0], ["Tl", "9e", 0.5, 0, 0], ["Cl", "6c", 0, 0, 0.2513], ["Cl", "18h", 0.1637, 0.8363, 0.5831]], "relaxed_in": "r²SCAN+rVV10", "starting_structure": "a calculated one from the Alexandria database"}, "ground_state": {"method": "r²SCAN+rVV10", "program": "dft", "energy_above_hull_meV_per_atom": 26, "magnetic_order": "none"}, "notes_on_the_results": {"notes": ["Every transition is moved up by 0.62 eV, which makes the least direct gap 4.54 eV, as in HSE06. That is also its band gap. The calculated cell is nearly 4 copies of a smaller one, whose bands it folds together, so the least direct gap here may be an indirect gap of that smaller cell.", "The transition across r²SCAN+rVV10's least direct gap, at the zone-boundary point k = (0, 0, 1.5) in this cell's folded zone, is forbidden or nearly so: its Kane energy 2|p|²/m is under 0.01 eV. The first transition at that point whose mean Kane energy is 1 eV or more lies 0.04 eV higher.", "Some polarisation reaches 1 per μm at 4.60 eV, and at 5.10 eV all of them do, a spread of 0.50 eV. By axis, it is first reached at 5.10 eV across c and 4.60 eV along c.", "Up to 12 eV, the mean ε₂, smoothed by 0.1 eV, has peaks of 2.3 at 5.6 eV, 6.4 at 6.7 eV, 2.8 at 9.2 eV and 2.1 at 10.4 eV.", "Spin–orbit coupling, which is left out, narrows the band gap by 0.18 eV, and may move the onsets by as much."]}, "run_times": {"this_property": ["HSE06 single point with band energies (16 atoms, 2×2×2 k-mesh, bands at 1 k-point): 7 s on 16 vCPUs (AMD EPYC).", "r²SCAN+rVV10 single point with independent-particle optics (16 atoms, 3×3×3 k-mesh, 163 bands, k·p interpolation between the k-points): 83 s on 4 vCPUs (Intel Xeon).", "r²SCAN+rVV10 single point with independent-particle optics (16 atoms, 3×3×3 k-mesh, 1 k-point for the optics, 43 empty bands): 43 s on 4 vCPUs (Intel Xeon).", "Together these used 10 vCPU-minutes."]}}